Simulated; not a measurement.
{"formula": "V4C3", "space_group": "Cmmm", "property": "Bader charges", "method": {"name": "r²SCAN, with Bader's analysis of the density", "program": "our DFT code", "known_error": "In our tests on over 100 crystals, our DFT code's and VASP's mean charges of an element differed by 0.01 e in the median, and by about 0.3 e at most, in perchlorates, where our DFT code's match a calculation with all the electrons."}, "notes": ["Sites are numbered by element in the order of the structure's list, and are given only where an element's atoms differ by 0.05 e or more.", "A Bader charge is not an oxidation state: in a salt it's usually smaller, and in an alloy it also counts how the atoms share the space.", "Our own script averages the atoms' charges, and gives any maximum of the density on a bond between two like atoms of a non-metal or metalloid to those atoms.", "Electrons between the atoms, as in an electride, count as an atom's unless the density has a maximum there."], "structure": {"cell": {"a": 5.757, "b": 8.237, "c": 2.911}, "sites": [["V", "4g", 0.2581, 0, 0], ["V", "4j", 0, 0.2578, 0.5], ["C", "2c", 0.5, 0, 0.5], ["C", "4e", 0.25, 0.25, 0]], "relaxed_in": "r²SCAN", "starting_structure": "a calculated one from the Alexandria database"}, "values": {"mean_charges_e": {"V": 1.3, "C": -1.73}, "charges_of_unlike_sites_e": {"V1": 1.2, "V2": 1.41, "C1": -1.67, "C2": -1.77}, "mean_basin_volumes_Å3": {"V": 9.3, "C": 10.6}}, "ground_state": {"method": "r²SCAN", "program": "our DFT code", "energy_above_hull_meV_per_atom": 64, "magnetic_order": "none"}, "run_times": {"this_property": ["Our DFT code, r²SCAN single point with Bader charges (7 atoms, 1,296 k-points): 18 s on 4 vCPUs (AMD EPYC)."]}}